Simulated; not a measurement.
{"formula": "NaTi2(PO4)3", "space_group": "R-3c", "property": "elastic stiffness", "method": {"name": "r²SCAN, from the stresses under strains of about 1% with the atoms relaxed, at 0 K", "program": "dft", "known_error": "In our tests of r²SCAN on semiconductors and insulators without moments, the bulk modulus was typically 6% from the measured one (167 crystals), and the shear modulus 4%, mostly too high (57)."}, "notes": ["The constants are the independent ones, in Voigt's notation, with x along a and y in the plane of a and b.", "The first three moduli are a polycrystal's, as Hill's means of Reuss's and Voigt's bounds, and they give the sound speeds and the Debye temperature. The hydrostatic bulk modulus is a single crystal's, in the limit of zero pressure. The minimum conductivity is Cahill's estimate of what vibrations alone would carry in the same solid fully disordered, at high temperature, and isn't the crystal's.", "An elastically stable crystal can still have unstable vibrations.", "The remaining notes are on the crystal's structure and ground state.", "The gap in r²SCAN is typically 20 to 30% too narrow, by our tests."], "caution": "The crystal's structure or ground state is in some doubt; see the notes after the results.", "values": {"bulk_modulus_GPa": 118, "shear_modulus_GPa": 61.4, "young_modulus_GPa": 157, "poisson_ratio": 0.28, "elastically_stable": true, "elastic_constants_GPa": {"C11": 235, "C12": 99.4, "C13": 73.2, "C33": 145, "C44": 60.9, "C14": -8.7}, "density_g_per_cm3": 2.93, "hydrostatic_bulk_modulus_GPa": 114, "bulk_modulus_bounds_GPa": [114, 123], "shear_modulus_bounds_GPa": [60.2, 62.5], "universal_anisotropy_index": 0.27, "bulk_over_shear_modulus": 1.93, "young_moduli_along_x_y_z_GPa": [176, 176, 113], "linear_compressibilities_along_x_y_z_per_TPa": [1.9, 1.9, 4.99], "longitudinal_sound_speed_km_per_s": 8.27, "transverse_sound_speed_km_per_s": 4.58, "mean_sound_speed_km_per_s": 5.1, "debye_temperature_K": 650, "minimum_lattice_thermal_conductivity_W_per_m_K": 1.8}, "structure": {"cell": {"a": 8.541, "c": 21.722}, "sites": [["Na", "6b", 0, 0, 0], ["Ti", "12c", 0, 0, 0.1441], ["P", "18e", 0.2877, 0, 0.25], ["O", "36f", 0.0187, 0.1952, 0.1923], ["O", "36f", 0.0269, 0.1914, 0.913]], "relaxed_in": "r²SCAN", "starting_structure": "a calculated one from the Materials Project"}, "ground_state": {"method": "r²SCAN", "program": "dft", "energy_above_hull_meV_per_atom": 0, "magnetic_order": "none"}, "notes_on_the_results": {"notes": ["The remaining notes are on the crystal's structure and ground state.", "Learned potentials relaxed some other structures of this formula and put them higher, and DFT didn't calculate them, so one may still be lower."]}, "run_times": {"this_property": ["r²SCAN relaxation in a fixed cell for the elastic constants, 5 runs (36 atoms, 50 k-points): from 78 s (4 steps) to 3.0 min (6 steps) on 4 vCPUs (Intel Xeon), summing to 10 min."]}}